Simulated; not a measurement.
{"formula": "KNaHgI4", "space_group": "P2_1/m", "property": "electric field gradients and quadrupole couplings", "method": {"name": "r²SCAN+rVV10", "program": "dft", "known_error": "These runs use's own PAW data, which differ from the ground state's."}, "notes": ["The gradients are for atoms at rest. Vzz is the tensor's principal value of largest size. A coupling is the size of eQVzz/h, for the isotope's tabulated quadrupole moment Q (Stone, IAEA, INDC(NDS)-0833, 2021). A site's number counts its element's sites in the structure's order.", "Spin–orbit coupling is left out, which can move the gradients at and beside Hg and I. In our tests it moved some heavy elements' by next to nothing, and Bi's in Bi₂Se₃ by over half.", "We haven't compared a gradient at Hg with measurement, so the known error doesn't cover it.", "The remaining notes are on the crystal's structure and ground state.", "The gap of a halide in r²SCAN+rVV10 is typically 25 to 35% too narrow, by our tests.", "With spin–orbit coupling a gap in r²SCAN+rVV10 is usually too narrow, so it needn't be nearer the real one than the gap without."], "values": {"sites": {"K": {"Vzz_1e21_V_per_m2": -0.81, "asymmetry": 0.25, "isotope": "39K", "quadrupole_coupling_size_MHz": 1.18, "highest_NQR_line_MHz": 0.595}, "Na": {"Vzz_1e21_V_per_m2": -0.53, "asymmetry": 0.3, "isotope": "23Na", "quadrupole_coupling_size_MHz": 1.33, "highest_NQR_line_MHz": 0.673}, "Hg": {"Vzz_1e21_V_per_m2": 6.75, "asymmetry": 0.52, "Vzz_axis": "along b", "isotope": "201Hg", "quadrupole_coupling_size_MHz": 63.2, "highest_NQR_line_MHz": 33.0}, "I1": {"Vzz_1e21_V_per_m2": 48.4, "asymmetry": 0.17, "isotope": "127I", "quadrupole_coupling_size_MHz": 806, "highest_NQR_line_MHz": 240}, "I2": {"Vzz_1e21_V_per_m2": 46.1, "asymmetry": 0.16, "isotope": "127I", "quadrupole_coupling_size_MHz": 767, "highest_NQR_line_MHz": 229}, "I3": {"Vzz_1e21_V_per_m2": 35.4, "asymmetry": 0.06, "isotope": "127I", "quadrupole_coupling_size_MHz": 589, "highest_NQR_line_MHz": 177}}}, "structure": {"cell": {"a": 7.61, "b": 8.162, "c": 9.209, "beta": 105.99}, "sites": [["K", "2e", 0.1967, 0.25, 0.0442], ["Na", "2e", 0.232, 0.25, 0.5659], ["Hg", "2e", 0.7649, 0.25, 0.6733], ["I", "2e", 0.5279, 0.25, 0.3847], ["I", "2e", 0.5721, 0.25, 0.8914], ["I", "4f", 0.0217, 0.5108, 0.7306]], "relaxed_in": "r²SCAN+rVV10", "starting_structure": "a calculated one from the Alexandria database"}, "ground_state": {"method": "r²SCAN+rVV10", "program": "dft", "energy_above_hull_meV_per_atom": 38, "magnetic_order": "none"}, "run_times": {"this_property": ["r²SCAN+rVV10 single point with electric field gradients (14 atoms, 72 k-points): 58 s on 4 vCPUs (Intel Xeon)."]}}